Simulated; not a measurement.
{"formula": "Cu2AlBS4", "space_group": "I-4", "property": "point defect", "of": {"defect": "S vacancy"}, "method": {"name": "DD-RSH-CAM supercell at one k-point, with the atoms held where r²SCAN left them after a search in PBEsol, and corrected for its size", "program": "VASP 6.6.1, with our DFT code for the band gap and the permittivities, and pydefect 0.10.1 for the correction", "known_error": "Seven anion vacancies' levels were 0.2 eV from measured ones on average."}, "notes": ["Only the nearest neighbours are listed, so longer bonds may be left out.", "The remaining notes are on the crystal's structure and ground state.", "r²SCAN puts Cu's and Ag's filled d levels too high, so such a compound's gap is typically 0.6 to 1.1 eV too narrow, and can close."], "caution": "Some of these results are doubtful; see the notes after them.", "values": {"host_band_gap_eV": 3.57, "stable_charges": [2, 0, -1, -2], "transition_levels": [{"charges": "+2/0", "above_valence_band_eV": 1.04, "below_conduction_band_eV": 2.53}, {"charges": "0/-1", "above_valence_band_eV": 2.69, "below_conduction_band_eV": 0.88}, {"charges": "-1/-2", "above_valence_band_eV": 3.39, "below_conduction_band_eV": 0.18}]}, "structure": {"cell": {"a": 5.122, "c": 9.85}, "sites": [["Cu", "2a", 0, 0, 0], ["Cu", "2c", 0, 0.5, 0.25], ["Al", "2b", 0, 0, 0.5], ["B", "2d", 0, 0.5, 0.75], ["S", "8g", 0.2192, 0.2794, 0.6362]], "relaxed_in": "r²SCAN", "starting_structure": "a calculated one, made by putting other elements into a structure from the Materials Project or the Crystallography Open Database and relaxing it with the learned potential PET-OMat"}, "ground_state": {"method": "r²SCAN", "program": "our DFT code", "energy_above_hull_meV_per_atom": 12, "magnetic_order": "none"}, "notes_on_the_results": {"notes": ["Charges from +2 to −4 were calculated, in a supercell of 48 atoms whose images lie 9.5 Å apart. There, at one mean-value k-point, away from Γ, VASP relaxed 21 defect structures with PBEsol, and then, with r²SCAN, the best at each charge that the defect held. A relaxation stops, often at its first step in the second functional, once it is predicted to gain under 4 meV more in the first or 8 meV in the second, and that gain is counted. One that runs out of steps may have up to 50 meV left. The size correction (after Kumagai and Oba) uses a static permittivity of 8.5.", "VASP then ran DD-RSH-CAM on seven of the defect's structures and on the perfect cell, with the atoms held. Those are the states that were stable in r²SCAN or might become so, and the hybrid hasn't tested any other charge. The valence-band top is the perfect cell's highest level, moved by r²SCAN's step from its k-point to the true top, and the gap of 3.6 eV is DD-RSH-CAM's by our DFT code. DD-RSH-CAM's share of exact exchange falls from 100% at short range to 15% at long range, which is the inverse of the crystal's electronic permittivity, and is half way between at 0.4 Å. In our tests DD-RSH-CAM gives Cu₂O its measured gap, but makes those of CuCl, CuBr and CuI 0.5 to 0.8 eV too wide.", "As the Fermi level rises through the gap, the defect's charge goes from +2 to 0, then −1, then −2. (+2/0) lies 1.04 eV above the valence-band top and 2.53 eV below the conduction-band bottom. It takes more than one electron at once (negative U), and there the charge +1 lies 0.84 eV higher. (0/−1) lies 2.69 eV above the valence-band top and 0.88 eV below the conduction-band bottom. (−1/−2) lies 3.39 eV above the valence-band top and 0.18 eV below the conduction-band bottom.", "Counting from the valence-band top, the study from r²SCAN's energies, in HSE06's gap of 3.0 eV, has (+2/0) at 0.72 eV; (0/−1) at 2.31 eV; (−1/−2) at 2.77 eV. That puts (+2/0) 2.28 eV, (0/−1) 0.69 eV and (−1/−2) 0.23 eV below HSE06's conduction-band bottom.", "At a charge of +2, one Al atom nearby moves 1.0 Å away from the site, and then has 3 S at 2.20 Å and 1 Cu at 2.66 Å. At a charge of 0, its nearest B (at first 1.95 Å away) moves about 0.5 Å outwards, its nearest Al (at first 2.26 Å away) moves about 0.45 Å inwards, and its 2 nearest Cu (at first 2.27 to 2.32 Å away) move about 0.55 Å inwards. At a charge of −1, with one unpaired electron and 64% of the atoms' spin on one B, its nearest B (at first 1.95 Å away) moves about 0.25 Å outwards, its nearest Al (at first 2.26 Å away) moves about 0.5 Å inwards, and its 2 nearest Cu (at first 2.27 to 2.32 Å away) move about 0.6 Å inwards. At a charge of −2, one Al atom nearby moves 1.4 Å towards the site, and then has 1 B at 2.22 Å, 2 Cu at 2.44 Å and 1 S at 2.48 Å.", "That near the conduction-band bottom, and at so high a charge, (−1/−2) may not lie in the gap at all, given the error of the correction for the cell's size."]}, "run_times": {"this_property": ["Our DFT code, r²SCAN DFPT permittivity and Born charges with their ground state (8 atoms, 128 k-points, further k-points of its own for the field's response): 10 s on 16 vCPUs (AMD EPYC).", "Our DFT code, RPA@r²SCAN dielectric matrix at one q-point with its ground state (8 atoms, 9 k-points, 1,160 empty bands, 150 eV screening cutoff): 27 s on 16 vCPUs (AMD EPYC).", "Our DFT code, DD-RSH-CAM single point (8 atoms, 75 k-points): 25 s on 16 vCPUs (AMD EPYC).", "Our DFT code, DD-RSH-CAM's screened stand-in single point with band energies (8 atoms, 75 k-points, bands at 4 k-points): 46 s on 16 vCPUs (AMD EPYC).", "Our DFT code, r²SCAN single point (8 atoms, 75 k-points): 6 s on 4 vCPUs (AMD EPYC).", "Our DFT code, HSE06 single point with band energies (8 atoms, 75 k-points, bands at 4 k-points): 32 s on 16 vCPUs (AMD EPYC).", "Our DFT code, r²SCAN single point with band energies (8 atoms, 128 k-points, bands at 4 k-points): 6 s on 4 vCPUs (AMD EPYC).", "Our DFT code, r²SCAN DFPT Γ-point phonons, permittivity and Born charges with their ground state (8 atoms, 128 k-points, further k-points of its own for the field's response): 17 s on 16 vCPUs (AMD EPYC).", "pydefect, finite-size charge corrections, 29 runs: 2 to 3 s each on 4 vCPUs (AMD EPYC), summing to 69 s.", "Its runs, timed or not, include those on the perfect crystal, and the semilocal search for the defect's structures."]}}